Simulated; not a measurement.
{"formula": "Ti2Ta3W2", "space_group": "C2/m", "property": "optical response and colour of a metal", "method": {"name": "r²SCAN", "program": "dft", "known_error": "In our tests on 21 metals, its reflectance near 633 nm missed the measured one by 4 percentage points in the median, but by 19 to 28 in copper, TiN and AuAl₂, and in an earlier test by 38 in VN."}, "notes": ["The spectrum is that of independent particles, without local fields or spin–orbit coupling. The free electrons' damping isn't calculated, but taken as 0.1 eV. The transitions between bands are smeared by 0.1 eV, and their lifetimes, which would smooth peaks and dips, are left out.", "A reflectance is a flat surface's at normal incidence, and the colour is that of its mirror reflection in daylight. They and ε are means over polarisations. The film is free-standing and has that mean ε, and the sunlight is AM1.5G. The sphere is far smaller than the wavelength, and a value for a range is a mean over photon energy.", "The lowest plasmon is taken as the first energy at which ε₁ rises through zero with an ε₂ under 2, or under 5 if that zero is sharp. The strongest peak of energy loss can lie far higher. Over 8 eV ε₁ often grazes zero, so the plasmon can be many eV wide, and another zero could have counted. Its energy hasn't been tested against measurement."], "structure": {"cell": {"a": 10.205, "b": 3.238, "c": 7.309, "beta": 99.21}, "sites": [["Ti", "4i", 0.4184, 0, 0.2911], ["Ta", "2a", 0, 0, 0], ["Ta", "4i", 0.1453, 0, 0.4125], ["W", "4i", 0.2866, 0, 0.8664]], "relaxed_in": "r²SCAN", "starting_structure": "a calculated one from the Alexandria database"}, "values": {"unscreened_plasma_energy_of_free_electrons_eV": 4.89, "least_unscreened_plasma_energy_over_polarisations_eV": 3.83, "polarisation_of_plasmon_and_onset": "in the direction in which the crystal conducts best", "lowest_plasmon_eV": 14.87, "interband_onset_eV": null, "reflectance_percent": {"450 nm": 48, "550 nm": 51, "633 nm": 55, "650 nm": 56}, "permittivity_at_633_nm": {"ε1": -2.5, "ε2": 19}, "interband_ε2": {"0.5 eV": 103, "0.75 eV": 58, "1 eV": 41, "1.25 eV": 31, "1.5 eV": 23, "2 eV": 18, "3 eV": 17, "5 eV": 18}, "plasmonic_quality_−ε1/ε2_at_633_nm": 0.13, "colour_CIELAB": {"L*": 77, "a*": 2, "b*": 3, "C*": 4}, "sunlight_absorbed_by_an_opaque_piece_percent": 37, "daylight_through_a_10_nm_film_percent": 25, "width_of_hyperbolic_range_eV": 0.0, "absorption_of_a_small_sphere_in_water_um2_per_um3": {"400 to 700 nm": 14, "700 to 1350 nm": 4.7}, "mean_interband_ε2_from_800_to_2500_nm": 46}, "ground_state": {"method": "r²SCAN", "program": "dft", "energy_above_hull_meV_per_atom": 69, "magnetic_order": "none"}, "notes_on_the_results": {"notes": ["The free electrons' plasma energy is 4.89 eV (5.9 along b, 4.7 at 4° from c and 3.8 nearly perpendicular to the bc plane). The plasmon is given for light polarised in the direction in which the crystal conducts best. That polarisation's ε₁ first rises through zero at 2.32 eV, but with an ε₂ of 17 that is too damped to count as a plasmon. The lowest zero that is sharp, or has little loss, is the plasmon at 14.87 eV.", "For light polarised in the direction in which the crystal conducts best, the ε₂ of the transitions between bands is already over 1 at 0.3 eV, the lowest energy that is looked at, so no onset is given. A clear window, in which it stays under 1 just above the plasmon, is looked for only where the plasmon lies under 5 eV.", "At 633 nm, depending on the polarisation, the reflectance runs from 54 to 57%, a contrast of 3 points.", "The absorption of a small sphere of it in water has no strong, clear peak between 0.5 and 5 eV, but rises to 30 μm² per μm³ by 5 eV. The sphere's plasmon needs ε₁ near −3.5 and a small ε₂.", "From 4.32 eV to 4.58 eV, ε₁ is negative for one polarisation and positive for another, and that is the widest of several such stretches. But to count as hyperbolic it has to be larger in size than ε₂ in both, and no such range is 0.05 eV wide. Within that stretch it comes nearest at 4.44 eV, where ε is −0.35 + 16i at 38° from a and 1.1 + 16i along b."]}, "run_times": {"this_property": ["r²SCAN single point with independent-particle optics (7 atoms, 540 k-points, 270-point k-mesh for the optics, 119 bands, k·p interpolation between the k-points): 1.8 min on 4 vCPUs (AMD EPYC)."]}}